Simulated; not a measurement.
{"formula": "NiRu2Ir6", "space_group": "C2/m", "property": "electric field gradients and quadrupole couplings", "method": {"name": "r²SCAN", "program": "our DFT code", "known_error": "These runs use's own PAW data, which differ from the ground state's."}, "notes": ["The gradients are for atoms at rest. Vzz is the tensor's principal value of largest size. A coupling is the size of eQVzz/h, for the isotope's tabulated quadrupole moment Q (Stone, IAEA, INDC(NDS)-0833, 2021). A site's number counts its element's sites in the structure's order.", "Spin–orbit coupling is left out, which can move the gradients at and beside Ir. In our tests it moved some heavy elements' by next to nothing, and Bi's in Bi₂Se₃ by over half."], "caution": "Some of these results are doubtful; see the notes after them.", "structure": {"cell": {"a": 8.509, "b": 3.791, "c": 8.057, "beta": 108.5}, "sites": [["Ni", "2a", 0, 0, 0], ["Ru", "4i", 0.3324, 0, 0.7813], ["Ir", "4i", 0.0004, 0, 0.3312], ["Ir", "4i", 0.3292, 0, 0.4408], ["Ir", "4i", 0.3328, 0, 0.1073]], "relaxed_in": "r²SCAN", "starting_structure": "a calculated one from the Alexandria database"}, "values": {"sites": {"Ni": {"Vzz_1e21_V_per_m2": 1.44, "asymmetry": 0.16, "isotope": "61Ni", "quadrupole_coupling_size_MHz": 5.63, "highest_NQR_line_MHz": 2.83}, "Ru": {"Vzz_1e21_V_per_m2": -1.88, "asymmetry": 0.01, "isotope": "101Ru", "quadrupole_coupling_size_MHz": 20.9, "highest_NQR_line_MHz": 6.28}, "Ir1": {"Vzz_1e21_V_per_m2": 4.39, "asymmetry": 0.34, "Vzz_axis": "along c (along its bonds to Ir and Ni)", "isotope": "191Ir", "quadrupole_coupling_size_MHz": 86.5, "highest_NQR_line_MHz": 44.1}, "Ir2": {"Vzz_1e21_V_per_m2": -2.49, "asymmetry": 0.02, "Vzz_axis": "along its bonds to Ir and Ru", "isotope": "191Ir", "quadrupole_coupling_size_MHz": 49.1, "highest_NQR_line_MHz": 24.6}, "Ir3": {"Vzz_1e21_V_per_m2": 3.5, "asymmetry": 0.84, "Vzz_axis": "at 56° to its shortest bond (to Ru)", "isotope": "191Ir", "quadrupole_coupling_size_MHz": 69.1, "highest_NQR_line_MHz": 38.3}}}, "ground_state": {"method": "r²SCAN", "program": "our DFT code", "energy_above_hull_meV_per_atom": 30, "magnetic_order": "none"}, "notes_on_the_results": {"notes": ["By Löwdin's projections in our DFT code, Ir1's d orbitals hold 7.87 electrons, and dxy + dx²−y² − (dxz + dyz)/2 − dz² is −0.01, with z along the axis of Vzz; Ir2's d orbitals hold 7.83 electrons, and dxy + dx²−y² − (dxz + dyz)/2 − dz² is −0.05, with z along the axis of Vzz; Ir3's d orbitals hold 7.85 electrons, and dxy + dx²−y² − (dxz + dyz)/2 − dz² is −0.05, with z along the axis of Vzz. These counts move charge from anions to cations, so they compare only between sites with like neighbours, and to about 0.03 electron. A positive imbalance makes Vzz more positive, but uneven p orbitals, which aren't counted, often outweigh it.", "The gradient at Ir1, Ir2 and Ir3 is less sure than the known error says.", "The gradient at Ni is less sure than the known error says. In our repeats of gradients over 0.3 × 10²¹ V/m² that passed our other checks, our DFT code's and VASP's sizes differed by over a quarter at 17 of 48 sites of Ni, against 4% of the sites of most other elements.", "At Ni and Ru, a coarser mesh of k-points may change the gradient by up to a quarter, or by 0.04 × 10²¹ V/m² where it is small.", "Where the asymmetry is near 1, Vzz's sign and axis say little."]}, "run_times": {"this_property": ["Our DFT code, r²SCAN single point with electric field gradients (9 atoms, 3,456 k-points): 1.8 min on 16 vCPUs (Intel Xeon).", "Our DFT code, r²SCAN single point with electric field gradients on a coarser k-mesh as a check (9 atoms, 1,701 k-points): 3.2 min on 4 vCPUs (Intel Xeon).", "Our DFT code, r²SCAN single point (9 atoms, 735 k-points): 21 s on 16 vCPUs (AMD EPYC).", "Together these used 48 vCPU-minutes."]}}